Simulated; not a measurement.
{"formula": "K2Al2Sb2O7", "space_group": "P-3m1", "property": "electric field gradients and quadrupole couplings", "method": {"name": "r²SCAN", "program": "dft", "known_error": "In our tests on 74 crystals, 83 quadrupole couplings of various elements lay typically 10% from the measured ones, and within 25% four times in five, though small ones can be far off."}, "notes": ["The gradients are for atoms at rest. Vzz is the tensor's principal value of largest size. A coupling is the size of eQVzz/h, for the isotope's tabulated quadrupole moment Q (Stone, IAEA, INDC(NDS)-0833, 2021). A site's number counts its element's sites in the structure's order.", "Spin–orbit coupling is left out, which can move the gradients at and beside Sb. In our tests it moved some heavy elements' by next to nothing, and Bi's in Bi₂Se₃ by over half.", "The remaining notes are on the crystal's structure and ground state.", "The gap in r²SCAN is typically 20 to 30% too narrow, by our tests."], "structure": {"cell": {"a": 5.654, "c": 8.046}, "sites": [["K", "2d", "1/3", "2/3", 0.4086], ["Al", "2c", 0, 0, 0.213], ["Sb", "2d", "1/3", "2/3", 0.8443], ["O", "1a", 0, 0, 0], ["O", "6i", 0.1686, 0.8314, 0.7086]], "relaxed_in": "r²SCAN", "starting_structure": "a measured one from the Crystallography Open Database"}, "values": {"sites": {"K": {"Vzz_1e21_V_per_m2": 0.94, "asymmetry": 0.0, "isotope": "39K", "quadrupole_coupling_size_MHz": 1.37, "highest_NQR_line_MHz": 0.685}, "Al": {"Vzz_1e21_V_per_m2": -0.57, "asymmetry": 0.0, "isotope": "27Al", "quadrupole_coupling_size_MHz": 2.04, "highest_NQR_line_MHz": 0.611}, "Sb": {"Vzz_1e21_V_per_m2": -34.6, "asymmetry": 0.0, "Vzz_axis": "along c", "isotope": "121Sb", "quadrupole_coupling_size_MHz": 454, "highest_NQR_line_MHz": 136}, "O1": {"Vzz_1e21_V_per_m2": 3.19, "asymmetry": 0.0, "isotope": "17O", "quadrupole_coupling_size_MHz": 1.97, "highest_NQR_line_MHz": 0.592}, "O2": {"Vzz_1e21_V_per_m2": 7.44, "asymmetry": 0.12, "isotope": "17O", "quadrupole_coupling_size_MHz": 4.6, "highest_NQR_line_MHz": 1.38}}}, "ground_state": {"method": "r²SCAN", "program": "dft", "energy_above_hull_meV_per_atom": 0, "magnetic_order": "none"}, "notes_on_the_results": {"notes": ["By Löwdin's projections, Sb's p orbital along the axis of Vzz holds 0.93 electrons, and the two across it 0.54 each on average. These counts move charge from anions to cations, so they compare only between sites with like neighbours, and to about 0.03 electron. In our tests such counts followed large changes of a gradient, but not always those of about 10%."]}, "run_times": {"this_property": ["r²SCAN single point with electric field gradients (13 atoms, 240 k-points): 8 s on 4 vCPUs (AMD EPYC).", "r²SCAN single point (13 atoms, 240 k-points): 10 s on 4 vCPUs (AMD EPYC).", "Together these used 72 vCPU-seconds."]}}